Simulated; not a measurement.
{"formula": "RbBeCl3", "space_group": "C2/m", "property": "electric field gradients and quadrupole couplings", "method": {"name": "r²SCAN+rVV10", "program": "dft", "known_error": "In our tests on 74 crystals, 83 quadrupole couplings of various elements lay typically 10% from the measured ones, and within 25% four times in five, though small ones can be far off."}, "notes": ["The gradients are for atoms at rest. Vzz is the tensor's principal value of largest size. A coupling is the size of eQVzz/h, for the isotope's tabulated quadrupole moment Q (Stone, IAEA, INDC(NDS)-0833, 2021). A site's number counts its element's sites in the structure's order.", "The remaining notes are on the crystal's structure and ground state.", "The gap of a halide in r²SCAN+rVV10 is typically 25 to 35% too narrow, by our tests."], "caution": "Some of these results are doubtful; see the notes after them.", "structure": {"cell": {"a": 10.806, "b": 8.805, "c": 5.244, "beta": 91.04}, "sites": [["Rb", "4i", 0.1772, 0, 0.7249], ["Be", "4g", 0, 0.3435, 0], ["Cl", "4i", 0.3981, 0, 0.2066], ["Cl", "8j", 0.1088, 0.2191, 0.2242]], "relaxed_in": "r²SCAN+rVV10", "starting_structure": "a calculated one from the Open Quantum Materials Database"}, "values": {"sites": {"Rb": {"Vzz_1e21_V_per_m2": 1.62, "asymmetry": 0.64, "isotope": "87Rb", "quadrupole_coupling_size_MHz": 5.24, "highest_NQR_line_MHz": 2.79}, "Be": {"Vzz_1e21_V_per_m2": -0.25, "asymmetry": 0.94, "isotope": "9Be", "quadrupole_coupling_size_MHz": 0.314, "highest_NQR_line_MHz": 0.178}, "Cl1": {"Vzz_1e21_V_per_m2": -9.5, "asymmetry": 0.02, "Vzz_axis": "at 90° to its shortest bond (to Be)", "isotope": "35Cl", "quadrupole_coupling_size_MHz": 18.8, "highest_NQR_line_MHz": 9.38}, "Cl2": {"Vzz_1e21_V_per_m2": 9.09, "asymmetry": 0.18, "Vzz_axis": "towards a neighbouring Be", "isotope": "35Cl", "quadrupole_coupling_size_MHz": 18.0, "highest_NQR_line_MHz": 9.03}}}, "ground_state": {"method": "r²SCAN+rVV10", "program": "dft", "energy_above_hull_meV_per_atom": 0, "magnetic_order": "none"}, "notes_on_the_results": {"notes": ["By Löwdin's projections, Cl1's p orbital along the axis of Vzz holds 1.90 electrons, and the two across it 1.72 each on average; Cl2's p orbital along the axis of Vzz holds 1.72 electrons, and the two across it 1.91 each on average. These counts move charge from anions to cations, so they compare only between sites with like neighbours, and to about 0.03 electron. In our tests an imbalance of under 0.2 electron followed the gradient poorly.", "Where the asymmetry is near 1, Vzz's sign and axis say little."]}, "run_times": {"this_property": ["r²SCAN+rVV10 single point with electric field gradients (10 atoms, 147 k-points): 21 s on 4 vCPUs (Intel Xeon).", "r²SCAN+rVV10 single point (10 atoms, 147 k-points): 28 s on 4 vCPUs (Intel Xeon).", "Together these used 3.3 vCPU-minutes."]}}